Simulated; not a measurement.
{"formula": "TlHgInF2", "space_group": "P2_1/m", "property": "effective masses", "method": {"name": "r²SCAN+rVV10 without spin–orbit coupling or phonons, as the bare bands' conductivity masses, averaged over each edge's carriers at 300 K", "program": "The DFT code and BoltzTraP2 26.3.1", "known_error": "Our tests don't cover masses that fail their checks, or that are from a gap under 0.1 eV."}, "caution": "Some of these results are doubtful; see the notes after them.", "values": {"electron_mass_mₑ": null, "hole_mass_mₑ": null}, "structure": {"cell": {"a": 7.23, "b": 3.656, "c": 8.762, "beta": 106.65}, "sites": [["Tl", "2e", 0.2172, 0.25, 0.43], ["Hg", "2e", 0.556, 0.25, 0.7856], ["In", "2e", 0.1955, 0.25, 0.9223], ["F", "2e", 0.0458, 0.25, 0.6618], ["F", "2e", 1.0055, 0.25, 0.1109]], "relaxed_in": "r²SCAN+rVV10", "starting_structure": "a calculated one from the Alexandria database"}, "ground_state": {"method": "r²SCAN+rVV10", "program": "dft", "energy_above_hull_meV_per_atom": 91, "magnetic_order": "none"}, "notes_on_the_results": {"notes": ["Carrier masses, by BoltzTraP2 on the DFT code's bands in r²SCAN+rVV10 without spin–orbit coupling, whose gap is 0.08 eV. They are averaged over the carriers in all of a band edge's valleys at 300 K, with one relaxation time. Below, k is in the reciprocal axes of the conventional cell. The figures in these notes are only a guide, and aren't given as values.", "Electrons, whose edge lies at a point near k = (0.49, 0.43, 0): 0.27 mₑ along c, 0.29 along b and 1.09 normal to the bc plane, with a harmonic mean of 0.37. Their density-of-states mass, with all bands and valleys, is 0.69 mₑ. At the edge's own wavevector, the next band lies 0.69 eV higher. Among the states within 0.1 eV of the edge, that vertical distance falls to about 0.26 eV.", "Holes, whose edge lies at a point near k = (0.5, 0.23, 0): 0.38 mₑ at 5° from the normal to the ab plane, 0.71 at 5° from a and 0.99 along b, with a harmonic mean of 0.59. Their density-of-states mass, with all bands and valleys, is 1.05 mₑ. At the edge's own wavevector, the next band lies 1.75 eV lower. Among the states within 0.1 eV of the edge, that vertical distance falls to about 1.45 eV.", "With a gap under 0.1 eV the masses are unsure, since a slight error in the levels could close it, or change a light mass greatly.", "The remaining notes are on the crystal's structure and ground state.", "In r²SCAN+rVV10, a gap as narrow as this crystal's is often half the real one, or less."]}, "run_times": {"this_property": ["r²SCAN+rVV10 single point with band energies, 6 runs (10 atoms, 120 k-points): from 7 s (bands at 28 k-points) to 25 s (bands at 320 k-points) on 16 vCPUs (Intel Xeon), summing to 87 s.", "r²SCAN+rVV10 single point with band energies (10 atoms, 120 k-points, bands at 1 k-point): 14 s on 4 vCPUs (Intel Xeon).", "BoltzTraP2, band interpolation and Boltzmann transport (10 atoms, 3 bands, 601 irreducible k-points): 22 s on 4 vCPUs (AMD EPYC).", "Together these used 26 vCPU-minutes."]}}